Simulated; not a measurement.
{"formula": "Na2PdC2", "space_group": "P-3m1", "property": "lattice thermal conductivity", "of": {"temperature_K": 300}, "method": {"name": "the phonons' Boltzmann equation with three-phonon, four-phonon and isotope scattering, and wave-like tunnelling between branches, on forces from r²SCAN", "program": "The DFT code, and phono3py 4.13, with our own scripts for the force constants, the four-phonon rates and the isotopes' scattering", "known_error": "In our test of r²SCAN near 300 K on 44 crystals that are bonded in three dimensions, it lay typically 13% above single crystals' measured values and 50% above polycrystals', and one in ten was off by a factor of 2. Our first tests had four-phonon rates from the quartic constants alone. With this record's method, on r²SCAN's or r²SCAN+rVV10's forces from the DFT code, 68 crystals' conductivities near 300 K lay a median of 12% above their measured values, and missed them by a factor of 1.3 on average. Most of those have no molecular ion."}, "notes": ["The crystal is taken as perfectly ordered, and any mixing of its elements on one kind of site, as in a solid solution, would usually lower the conductivity, and greatly if their masses differ widely.", "The conductivity is a mean over directions, for the perfect lattice as it is at 0 K, whether or not that survives to this temperature.", "The force constants were fitted to the forces in 114 randomly displaced supercells, with Born charges found by perturbation theory with r²SCAN.", "The strongest bonds set the cubic forces' share, which says little of a loosely held atom.", "The carriers' medians are weighted by the heat that each mode carries, and that of the free path needn't be the product of the other two. These medians follow whichever modes still carry the heat, so more scattering can raise them.", "The carriers' speed along a direction is only its part that way, and the figures that name no direction are of the mean.", "Branches are counted from the lowest at each wavevector.", "The phonons' mesh has 2,925 wavevectors, and a listed mode's share of the heat is that of all its equivalent wavevectors together. The modes nearest Γ also stand for the longer waves that the mesh misses, so their shares, and those of the lowest frequencies, depend on the mesh.", "Tunnelling between branches is in the conductivity, and is left out of the shares of the heat and of the medians.", "Wavevectors q are in the reciprocal axes of the conventional cell.", "The remaining notes are on the crystal's structure and ground state.", "In an intermetallic compound, boride, carbide or silicide of a transition metal, the gap in r²SCAN can be too wide as well as too narrow."], "structure": {"cell": {"a": 4.44, "c": 5.245}, "sites": [["Na", "2d", "1/3", "2/3", 0.2812], ["Pd", "1a", 0, 0, 0], ["C", "2c", 0, 0, 0.3799]], "relaxed_in": "r²SCAN", "starting_structure": "a calculated one from the Materials Project"}, "values": {"conductivity_W_per_m_K": 6.6, "conductivity_by_axis_W_per_m_K": {"a": 2.3, "b": 2.3, "c": 15}, "isotopically_pure_conductivity_W_per_m_K": 6.6, "conductivity_in_100_nm_grains_W_per_m_K": 5.2, "conductivity_by_axis_within_one_100_nm_grain_W_per_m_K": {"a": 1.7, "b": 1.7, "c": 12}, "frequency_below_which_heat_is_carried_in_100_nm_grains_cm-1": {"50%": 76, "90%": 406}, "percent_of_heat_by_the_lowest_three_branches_in_100_nm_grains": 53, "lattice_thermal_diffusivity_mm2_per_s": 3.4, "isochoric_heat_capacity_MJ_per_m3_K": 1.91, "heat_carriers": {"median_free_path_nm": 18, "median_speed_km_per_s": 4.8, "median_lifetime_ps": 3.7, "percent_of_heat_capacity_that_carries_half_the_heat": 2.4}, "heat_carriers_along_the_best_direction": {"median_speed_km_per_s": 5.4, "median_lifetime_ps": 2.9, "percent_of_heat_capacity_that_carries_half_the_heat": 1.7}, "heat_carriers_along_the_worst_direction": {"median_speed_km_per_s": 1.5, "median_lifetime_ps": 9.5, "percent_of_heat_capacity_that_carries_half_the_heat": 0.61}, "frequency_below_which_heat_is_carried_cm-1": {"50%": 72, "90%": 382}, "percent_of_heat_by_frequency_cm-1": {"0 to 50": 24, "50 to 100": 37, "100 to 150": 12, "150 to 200": 8, "200 to 250": 4, "250 to 300": 3, "300 to 350": 2, "350 to 400": 3, "400 to 450": 4, "over 450": 4}, "percent_of_heat_by_branch": {"1": 10, "2": 26, "3": 25, "4": 9, "5": 3, "6": 4, "7 to 15": 22}, "modes_that_carry_the_most_heat": [{"branch": 3, "at": "q = (1/15, 0, 1/13)", "equivalent_wavevectors": 6, "frequency_cm-1": 50, "speed_km_per_s": 8.8, "lifetime_ps": 15, "percent_of_heat": 2.7}, {"branch": 3, "at": "q = (0, 1/15, 1/13)", "equivalent_wavevectors": 6, "frequency_cm-1": 50, "speed_km_per_s": 8.6, "lifetime_ps": 15, "percent_of_heat": 2.6}, {"branch": 3, "at": "q = (1/15, 1/15, 1/13)", "equivalent_wavevectors": 12, "frequency_cm-1": 53, "speed_km_per_s": 7.8, "lifetime_ps": 11, "percent_of_heat": 2.5}, {"branch": 3, "at": "q = (1/15, 0, 0)", "equivalent_wavevectors": 6, "frequency_cm-1": 23, "speed_km_per_s": 3.9, "lifetime_ps": 43, "percent_of_heat": 1.9}, {"branch": 2, "at": "q = (1/15, 0, 0)", "equivalent_wavevectors": 6, "frequency_cm-1": 12, "speed_km_per_s": 2.2, "lifetime_ps": 130, "percent_of_heat": 1.8}, {"branch": 3, "at": "q = (0, 0, 1/13)", "equivalent_wavevectors": 2, "frequency_cm-1": 49, "speed_km_per_s": 9.1, "lifetime_ps": 20, "percent_of_heat": 1.4}, {"branch": 3, "at": "q = (2/15, 0, 1/13)", "equivalent_wavevectors": 6, "frequency_cm-1": 53, "speed_km_per_s": 8.1, "lifetime_ps": 9.7, "percent_of_heat": 1.2}, {"branch": 2, "at": "q = (1/5, 1/15, 1/13)", "equivalent_wavevectors": 12, "frequency_cm-1": 62, "speed_km_per_s": 7.4, "lifetime_ps": 6.2, "percent_of_heat": 1.2}], "heat_capacity_weighted_anharmonic_linewidth_percent_of_frequency": 3.2, "cubic_forces_at_classical_thermal_displacements_percent_of_harmonic": 19, "four_phonon_percent_of_heat_carrying_phonons_scattering": 9, "tunnelling_percent_of_conductivity": 4}, "ground_state": {"method": "r²SCAN", "program": "dft", "energy_above_hull_meV_per_atom": 23, "magnetic_order": "none"}, "notes_on_the_results": {"notes": ["The isotopes' scattering is by Tamura's formula, with each atom's density of modes from our own sum over 66,666 wavevectors, in place of phono3py's widths.", "The four-phonon rates are our own sum of the golden rule. Beside the quartic constants, their amplitude has the cubic ones in second order, which cancel much of the quartic term where stiff bonds swing.", "Resonances, which the three-phonon rates already count, are subtracted from the four-phonon ones, and a rate that then falls below zero is set to zero.", "The conductivity would be 12% higher without four-phonon scattering, and 2% lower in the relaxation-time approximation.", "Our own correction for the longest sound waves, which phono3py's mesh samples poorly, gives 5% of the conductivity.", "The grains' walls are taken to scatter every phonon. The conductivity in grains includes 0.25 W/(m K) of tunnelling, which was calculated again with the walls' scattering added to the modes' widths. The values by axis within one grain include tunnelling.", "Tunnelling isn't calculated again for the mean values without four-phonon scattering and with one isotope of each element, but is held at 0.25 W/(m K).", "By the fitted force constants, the lowest optical mode at Γ is 91 cm⁻¹, moving the atoms mostly along c, with 74% of its kinetic energy on Na and 21% on Pd; and the lowest mode of the waves that double the cell, at L, is 37 cm⁻¹, moving the atoms mostly perpendicular to c, with 76% of its kinetic energy on Pd and 20% on Na. Under 40 cm⁻¹ the fit can be off by tens of cm⁻¹, and can hide a weak instability. A mode can be low because its atoms are heavy, so these shares needn't show which atom is held most loosely.", "A separate calculation of its harmonic spectrum, by frozen waves, found no imaginary mode at its own wavevectors."]}, "run_times": {"this_property": ["Drawing of randomly displaced supercells: 1 s on 4 vCPUs (Intel Xeon).", "r²SCAN single point, 110 runs: from 8 s (20 atoms, 16 k-points) to 25 s (30 atoms, 16 k-points) on 4 vCPUs, summing to 30 min.", "r²SCAN single point, 8 runs (30 atoms): from 7 s (18 k-points) to 15 s (36 k-points) on 16 vCPUs, summing to 77 s.", "r²SCAN DFPT permittivity and Born charges with their ground state (5 atoms, 288 k-points, 972-point k-mesh for the density and further k-points of its own for the field's response): 2.1 min on 4 vCPUs (Intel Xeon).", "phono3py and our own script, phonon Boltzmann transport with three-phonon scattering and randomly sampled four-phonon processes, after a fit of force constants to given forces (5 atoms, 2,925 three-phonon q-points): 19 min on 16 vCPUs (AMD EPYC).", "Together these used 7.6 vCPU-hours."]}}